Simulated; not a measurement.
{"formula": "MgNi2O4", "space_group": "I4_1/a", "property": "electronic permittivity and Born charges", "method": {"name": "HSE06 perturbation theory, with the ions held, on the structure from r²SCAN+U (U = 2.4 eV on Ni), in its magnetic order", "program": "dft", "known_error": "In our tests of HSE06 on 15 magnetic insulators, beside four in which it gave no value or didn't finish, the electronic permittivity was typically 6% from the measured one, and no crystal's mean error was much over 10%, except in two compounds of Eu, whose values were 20 and 51% too high."}, "notes": ["The indices and the reflectance, at normal incidence, hold well below the gap and above the vibrations, and the polarisability is by Clausius and Mossotti's relation. A single permittivity is a mean over directions, and the single index and the reflectance follow from the mean electronic permittivity. The principal indices are listed lowest first, and the birefringence is their spread.", "Tensors have x along a and y in the plane of a and b, and a Born tensor is that of the atom at its site's listed position, with a row for each direction of the field.", "The structure's stability wasn't tested in HSE06.", "The remaining notes are on the crystal's structure and ground state.", "In our tests on oxides, the gap in r²SCAN with a U missed measured ones by 0.5 eV on average, and was about as often too wide as too narrow.", "r²SCAN+U can choose the wrong magnetic order, or give one to a crystal that really has none."], "caution": "Some of these results are doubtful; see the notes after them.", "structure": {"origin_choice": 2, "cell": {"a": 5.872, "c": 8.059}, "sites": [["Mg", "4a", 0, 0.25, 0.125], ["Ni", "8d", 0, 0, 0.5], ["O", "16f", 0.0266, 0.0213, 0.7339]], "relaxed_in": "r²SCAN+U (U = 2.4 eV on Ni)", "starting_structure": "a calculated one from the Materials Project"}, "values": {"electronic_permittivity": 5.42, "refractive_index": 2.33, "principal_refractive_indices": [2.295, 2.295, 2.395], "birefringence": 0.1, "reflectance_below_the_gap": 0.159, "electronic_polarisability_Å3_per_formula_unit": 9.88, "electronic_permittivity_tensor": [[5.27, 0, 0], [0, 5.27, 0], [0, 0, 5.74]], "born_charges_e": [{"site": "Mg", "mean": 2.26, "tensor": [[2.23, 0.17, 0], [-0.17, 2.23, 0], [0, 0, 2.32]]}, {"site": "Ni", "mean": 2.42, "tensor": [[1.92, -0.14, 0.47], [-0.08, 2.96, 1.04], [0.04, 1.24, 2.39]]}, {"site": "O", "mean": -1.78, "tensor": [[-1.84, -0.29, -0.11], [-0.24, -1.71, -0.29], [-0.17, -0.28, -1.77]]}]}, "ground_state": {"method": "r²SCAN+U", "program": "dft", "energy_above_hull_meV_per_atom": 33, "magnetic_order": "ferromagnetic"}, "notes_on_the_results": {"notes": ["Where the gap without exact exchange is narrow or closed, as it is here, HSE06's electronic permittivity can be far off.", "The remaining notes are on the crystal's structure and ground state.", "Another structure of this formula, one from our own calculations in space group Imma, lies 30 meV per atom below the crystal."]}, "run_times": {"this_property": ["HSE06 single point (14 atoms, 4×4×4 k-mesh, spin-polarised): 2.1 min on 16 vCPUs (AMD EPYC).", "HSE06 DFPT permittivity and Born charges with their ground state (14 atoms, 4×4×4 k-mesh, 6×6×6 k-mesh for the field's response in a reduced basis, 2×2×2 k-mesh for the exact exchange in that response, spin-polarised): 22 min on 16 vCPUs (AMD EPYC).", "Together these used 6.3 vCPU-hours."]}}